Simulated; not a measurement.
{"formula": "CaMn3(CO3)4", "space_group": "R32", "property": "band gap", "method": {"name": "HSE06, without phonons or spin–orbit coupling", "program": "dft", "known_error": "We have no test on such salts of divalent manganese, and in our tests on ten ionic halides without moments, to which it gave 4 to 6 eV, HSE06 was 1.1 to 2.6 eV narrower than the measured band gap."}, "notes": ["Whether the gap is direct is judged in the zone of the magnetic cell, which is twice as large as the crystal's primitive cell and folds its bands.", "Excitations within a partly filled d shell can absorb light far below this gap.", "The remaining notes are on the crystal's structure and ground state.", "r²SCAN+U can choose the wrong magnetic order, or give one to a crystal that really has none."], "structure": {"cell": {"a": 9.734, "c": 8.09}, "sites": [["Ca", "3a", 0, 0, 0], ["Mn", "9d", 0.534, 0, 0], ["C", "3b", 0, 0, 0.5], ["C", "9e", 0.4629, 0, 0.5], ["O", "9e", 0.5949, 0, 0.5], ["O", "9e", 0.868, 0, 0.5], ["O", "18f", -0.0008, 0.2003, 0.8244]], "relaxed_in": "r²SCAN+U (U = 1.7 eV on Mn)", "starting_structure": "a calculated one from the Alexandria database"}, "values": {"band_gap_eV": 5.15, "gap_type": "indirect, but nearly direct", "least_direct_gap_eV": 5.17, "sizes_of_the_largest_moments_within_atomic_spheres_μB": {"Mn": 4.26}}, "ground_state": {"method": "r²SCAN+U", "program": "dft", "energy_above_hull_meV_per_atom": 15, "band_gap_eV": 4.06, "magnetic_order": "antiferromagnetic"}, "run_times": {"this_property": ["HSE06 single point with band energies (40 atoms, 12 k-points, bands at 9 k-points, spin-polarised): 3.1 min on 16 vCPUs (AMD EPYC)."]}}